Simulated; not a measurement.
{"formula": "GaSe2", "space_group": "P1", "property": "lattice thermal conductivity", "of": {"temperature_K": 600}, "method": {"name": "the phonons' Boltzmann equation with three-phonon, four-phonon and isotope scattering, and wave-like tunnelling between branches, on forces from r²SCAN+rVV10", "program": "The DFT code, phono3py 4.13 and FourPhonon 1.3, with our own scripts for the force constants", "known_error": "In our test of r²SCAN near 300 K on 44 crystals that are bonded in three dimensions, it lay typically 13% above single crystals' measured values and 50% above polycrystals', and one in ten was off by a factor of 2."}, "notes": ["The conductivity is a mean over directions, for the perfect lattice as it is at 0 K, whether or not that survives to this temperature.", "The force constants were fitted to the forces in 296 randomly displaced supercells, with Born charges found by perturbation theory with r²SCAN.", "The strongest bonds set the cubic forces' share, which says little of a loosely held atom.", "The carriers' medians are weighted by the heat that each mode carries, and that of the free path needn't be the product of the other two. These medians follow whichever modes still carry the heat, so more scattering can raise them.", "The carriers' speed along a direction is only its part that way, and the figures that name no direction are of the mean.", "Branches are counted from the lowest at each wavevector.", "The phonons' mesh has 2,299 wavevectors, and a listed mode's share of the heat is that of all its equivalent wavevectors together. The modes nearest Γ also stand for the longer waves that the mesh misses, so their shares, and those of the lowest frequencies, depend on the mesh.", "Tunnelling between branches is in the conductivity, and is left out of the shares of the heat and of the medians.", "An element's sites are numbered in the order in which the structure lists them.", "Wavevectors q are in the reciprocal axes of the conventional cell."], "caution": "The crystal's structure or ground state is in some doubt; see the notes after the results.", "structure": {"cell": {"a": 3.849, "b": 6.041, "c": 6.901, "alpha": 69.54, "beta": 87.06, "gamma": 81.91}, "sites": [["Ga", "1a", 0, 0, 0], ["Ga", "1a", 0.324, 0.582, 0.739], ["Se", "1a", 0.1234, 0.9949, 0.6667], ["Se", "1a", 0.4014, 0.4863, 0.4292], ["Se", "1a", 0.4973, 0.8919, 0.2387], ["Se", "1a", 0.8427, 0.4184, 0.9709]], "relaxed_in": "r²SCAN+rVV10", "starting_structure": "a calculated one from the Alexandria database"}, "values": {"conductivity_W_per_m_K": 1.9, "conductivity_by_axis_W_per_m_K": {"a": 2.9, "b": 1.2, "c": 1.5}, "principal_conductivities_W_per_m_K": [1.2, 1.4, 3.1], "isotopically_pure_conductivity_W_per_m_K": 1.9, "conductivity_in_100_nm_grains_W_per_m_K": 1.5, "conductivity_by_axis_within_one_100_nm_grain_W_per_m_K": {"a": 2.4, "b": 0.9, "c": 1.1}, "frequency_below_which_heat_is_carried_in_100_nm_grains_cm-1": {"50%": 46, "90%": 97}, "percent_of_heat_by_the_lowest_three_branches_in_100_nm_grains": 72, "lattice_thermal_diffusivity_mm2_per_s": 1.2, "isochoric_heat_capacity_MJ_per_m3_K": 1.65, "heat_carriers": {"median_free_path_nm": 16, "median_speed_km_per_s": 1.9, "median_lifetime_ps": 7.7, "percent_of_heat_capacity_that_carries_half_the_heat": 1.5}, "heat_carriers_along_the_best_direction": {"median_speed_km_per_s": 1.6, "median_lifetime_ps": 7.0, "percent_of_heat_capacity_that_carries_half_the_heat": 1.4}, "heat_carriers_along_the_worst_direction": {"median_speed_km_per_s": 1.2, "median_lifetime_ps": 8.7, "percent_of_heat_capacity_that_carries_half_the_heat": 0.58}, "frequency_below_which_heat_is_carried_cm-1": {"50%": 39, "90%": 91}, "percent_of_heat_by_frequency_cm-1": {"0 to 20": 22, "20 to 40": 30, "40 to 60": 20, "60 to 80": 14, "80 to 100": 7, "100 to 120": 4, "over 120": 3}, "percent_of_heat_by_branch": {"1": 27, "2": 25, "3": 25, "4": 5, "5": 4, "6": 3, "7 to 18": 9}, "modes_that_carry_the_most_heat": [{"branch": 1, "at": "q = (1/19, 0, 0)", "equivalent_wavevectors": 2, "frequency_cm-1": 7, "speed_km_per_s": 2.5, "lifetime_ps": 150, "percent_of_heat": 2.1}, {"branch": 3, "at": "q = (0, 0, 1/11)", "equivalent_wavevectors": 2, "frequency_cm-1": 17, "speed_km_per_s": 3.8, "lifetime_ps": 53, "percent_of_heat": 1.8}, {"branch": 3, "at": "q = (1/19, 0, 0)", "equivalent_wavevectors": 2, "frequency_cm-1": 19, "speed_km_per_s": 4.1, "lifetime_ps": 40, "percent_of_heat": 1.6}, {"branch": 2, "at": "q = (1/19, 0, 0)", "equivalent_wavevectors": 2, "frequency_cm-1": 10, "speed_km_per_s": 2.4, "lifetime_ps": 80, "percent_of_heat": 1.1}, {"branch": 3, "at": "q = (0, 1/11, 1/11)", "equivalent_wavevectors": 2, "frequency_cm-1": 19, "speed_km_per_s": 3.5, "lifetime_ps": 32, "percent_of_heat": 1.0}, {"branch": 1, "at": "q = (1/19, 0, 1/11)", "equivalent_wavevectors": 2, "frequency_cm-1": 11, "speed_km_per_s": 2.9, "lifetime_ps": 52, "percent_of_heat": 0.9}, {"branch": 3, "at": "q = (1/19, 1/11, 1/11)", "equivalent_wavevectors": 2, "frequency_cm-1": 20, "speed_km_per_s": 3.8, "lifetime_ps": 26, "percent_of_heat": 0.9}, {"branch": 2, "at": "q = (0, 1/11, 0)", "equivalent_wavevectors": 2, "frequency_cm-1": 13, "speed_km_per_s": 2.3, "lifetime_ps": 59, "percent_of_heat": 0.8}], "heat_capacity_weighted_anharmonic_linewidth_percent_of_frequency": 2.9, "cubic_forces_at_classical_thermal_displacements_percent_of_harmonic": 26, "four_phonon_percent_of_heat_carrying_phonons_scattering": 15, "tunnelling_percent_of_conductivity": 5}, "ground_state": {"method": "r²SCAN+rVV10", "program": "dft", "energy_above_hull_meV_per_atom": 82, "magnetic_order": "none"}, "notes_on_the_results": {"notes": ["The direction of the lowest principal value lies 16° from b.", "The conductivity would be 19% higher without four-phonon scattering, and 3% lower in the relaxation-time approximation.", "Our own correction for the longest sound waves, which phono3py's mesh samples poorly, gives 8% of the conductivity.", "The grains' walls are taken to scatter every phonon. The conductivity in grains includes 0.10 W/(m K) of tunnelling, which was calculated again with the walls' scattering added to the modes' widths. The values by axis within one grain include tunnelling.", "Tunnelling isn't calculated again for the mean values without four-phonon scattering and with one isotope of each element, but is held at 0.10 W/(m K).", "By the fitted force constants, the lowest optical mode at Γ is 61 cm⁻¹, with 54% of its kinetic energy on Se (23% on Se4 and 22% on Se3) and 46% on Ga (29% on Ga2 and 17% on Ga1); and the lowest mode of the waves that double the cell, at q = (0, 1/2, 1/2), is 28 cm⁻¹, moving the atoms mostly along a, with 69% of its kinetic energy on Se (28% on Se2 and 24% on Se3) and 31% on Ga (18% on Ga1 and 12% on Ga2). Under 40 cm⁻¹ the fit can be off by tens of cm⁻¹, and can hide a weak instability. A mode can be low because its atoms are heavy, so these shares needn't show which atom is held most loosely.", "A separate calculation of its harmonic spectrum, by frozen waves, found no imaginary mode at its own wavevectors.", "The remaining notes are on the crystal's structure and ground state.", "At its size, the gap in r²SCAN+rVV10 is typically 20 to 40% too narrow, by our tests, and can be under half the real one."]}, "run_times": {"this_property": ["Drawing of randomly displaced supercells: 2 s on 4 vCPUs (AMD EPYC).", "r²SCAN+rVV10 single point, 162 runs: from 14 s (18 atoms, 12 k-points) to 33 s (30 atoms, 2×2×2 k-mesh) on 4 vCPUs (AMD EPYC), summing to 58 min.", "r²SCAN+rVV10 single point, 138 runs: from 7 s (30 atoms, 9 k-points) to 20 s (30 atoms, 3×3×3 k-mesh) on 16 vCPUs, summing to 26 min.", "r²SCAN DFPT permittivity and Born charges with their ground state (6 atoms, 160 k-points, 576-point k-mesh for the density and further k-points of its own for the field's response): 2.2 min on 16 vCPUs (AMD EPYC).", "phono3py and FourPhonon, phonon Boltzmann transport with three-phonon scattering and randomly sampled four-phonon processes, after a fit of force constants to given forces (6 atoms, 2,299 three-phonon q-points): 17 min on 16 vCPUs (AMD EPYC).", "Together these used 16 vCPU-hours."]}}